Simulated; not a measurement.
{"formula": "Ti3Mn5B2", "space_group": "P4/mbm", "property": "relaxed structure and formation energy", "method": {"name": "r²SCAN", "program": "dft", "known_error": "On magnetic metals in our tests, it missed measured formation enthalpies by 0.08 eV per atom and volumes by 2% on average. Its competing phases and elements may have used any of our builds. Put on one zero, their energies agreed within 0.13 meV per atom in nine of ten, but about one magnetic run in fifty ended in another state."}, "notes": ["A learned potential took the relaxation's first steps, and DFT finished it. No distortion of lower symmetry was looked for, except any that an order of spins or orbitals brings, so the crystal may be unstable against one.", "In our tests the cohesive energies of 22 transition metals missed by 0.4 eV per atom on average, and a compound carries its elements' errors in proportion.", "The states at the Fermi level are averaged over about 0.1 eV.", "A label such as Ti1 counts that element's sites, in the structure's order.", "Our list of phases has no other structure of this formula, so none was compared.", "r²SCAN can give a metal moments that are too large, or that the real one lacks, and can choose the wrong order."], "structure": {"cell": {"a": 8.762, "c": 3.094}, "sites": [["Ti", "2a", 0, 0, 0], ["Ti", "4g", 0.1718, 0.6718, 0], ["Mn", "2c", 0, 0.5, 0.5], ["Mn", "8j", 0.0701, 0.2195, 0.5], ["B", "4g", 0.3793, 0.8793, 0]], "relaxed_in": "r²SCAN", "before_relaxation": {"source": "a guess, made by putting other elements into another crystal's structure, and relaxing or resizing it with learned potentials", "space_group": "P4/mbm", "cell": {"a": 8.672, "c": 3.141}, "sites": [["Ti", "2a", 0, 0, 0], ["Ti", "4g", 0.1734, 0.6734, 0], ["Mn", "2c", 0, 0.5, 0.5], ["Mn", "8j", 0.07, 0.2199, 0.5], ["B", "4g", 0.3796, 0.8796, 0]]}}, "values": {"formation_energy_eV_per_atom": -0.338, "energy_above_hull_meV_per_atom": 77, "cohesive_energy_eV_per_atom": 4.6, "band_gap_eV": 0.0, "states_at_fermi_level_per_eV_per_atom": 0.43, "unenhanced_sommerfeld_coefficient_mJ_per_K2_per_mol_of_atoms": 1.01, "density_g_per_cm3": 6.15, "volume_Å3_per_atom": 11.88, "magnetic_order": "ferrimagnetic", "kind_of_order_is_decided_in_this_method": true, "net_moment_μB_per_formula_unit": 8.34, "dimensions_of_bonding": 3, "is_polar": false, "nearest_neighbours_Å": {"Mn–B": 2.13, "Ti–Mn": 2.54, "Ti–B": 2.57}, "neighbours": {"Ti1": "8 Mn at 2.54 Å and 6 Ti (2 at 3.09 and 4 at 3.25 Å)", "Ti2": "3 B (1 at 2.57 and 2 at 2.60 Å), 10 Mn (2 at 2.63, 4 at 2.77 and 4 at 2.79 Å) and 4 Ti (2 at 3.09 and 2 at 3.25 Å)", "Mn1": "4 B at 2.15 Å, 4 Mn at 2.53 Å and 4 Ti at 2.63 Å", "Mn2": "2 B at 2.13 Å (93° apart), 4 Mn (1 at 2.53, 1 at 2.61 and 2 at 2.86 Å) and 6 Ti (2 at 2.54, 2 at 2.77 and 2 at 2.79 Å)", "B": "6 Mn (4 at 2.13 and 2 at 2.15 Å) and 3 Ti (1 at 2.57 and 2 at 2.60 Å)"}, "lowest_mixture_of_other_formulas": [{"formula": "TiMn2", "space_group": "P6_3/mmc", "share_of_atoms": 0.6, "formation_energy_eV_per_atom": -0.134, "structure_is_from": "the Materials Project"}, {"formula": "TiB2", "space_group": "P6/mmm", "share_of_atoms": 0.3, "formation_energy_eV_per_atom": -1.115, "structure_is_from": "the Materials Project"}, {"formula": "Mn", "share_of_atoms": 0.1}], "energy_above_that_mixture_meV_per_atom": 77}, "notes_on_the_results": {"notes": ["The hull is built from a list of measured and predicted phases of these elements, in the same method. Most of those were relaxed by a learned potential and then loosely by DFT, which in a few left the potential's cell as it was. Where a further search of such a phase's structure and magnetic order ended lower and lowers the hull, that result counts.", "The formation energy is relative to ω-Ti (lower in r²SCAN than its usual form), antiferromagnetic δ-Mn (lower in r²SCAN than its usual form) and α-rhombohedral B.", "The relaxed crystal is itself among the listed phases, one built by analogy with a form of Ti₃Co₅B₂."]}, "run_times": {"relaxation_and_ground_state": ["The learned potential PET-OMat, first guess at the structure, which DFT may not use (20 atoms): 18 s on 4 vCPUs (AMD EPYC).", "r²SCAN single point (20 atoms, 40 k-points, spin-polarised): 59 s on 4 vCPUs (Intel Xeon).", "r²SCAN single point, 3 runs (20 atoms, spin-polarised, light settings): from 15 s (180 k-points) to 38 s (162 k-points) on 16 vCPUs, summing to 85 s.", "r²SCAN relaxation, 5 runs (spin-polarised): from 35 s (40 atoms, 72 k-points, 7 steps) to 77 s (80 atoms, 36 k-points, 7 steps) on 16 vCPUs, summing to 4.2 min.", "r²SCAN single point (20 atoms, 224 k-points, light settings): 25 s on 4 vCPUs (Intel Xeon).", "r²SCAN single point, 20 runs (spin-polarised): from 9 s (20 atoms, 224 k-points, light settings) to 2.8 min (80 atoms, 96 k-points) on 16 vCPUs, summing to 13 min.", "r²SCAN single point with band energies (20 atoms, 352 k-points, bands at 106 k-points, spin-polarised): 44 s on 16 vCPUs (Intel Xeon).", "Together these used 5.2 vCPU-hours."]}}